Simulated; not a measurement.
{"formula": "Rb4NaHg3F12", "space_group": "Im-3m", "property": "orbital make-up of the electronic states", "method": {"name": "r²SCAN, with Löwdin's projections of the states", "program": "our DFT code", "known_error": "In our tests on 61 crystals, our DFT code and VASP agreed within 0.05 eV on a centre and 1 point on a share nine times in ten, but another choice of orbitals often changes a share by 10 to 60% of itself, and typically moves a centre by 0.1 eV, or by 0.3 for an early metal's d and 0.7 for a metal's p."}, "notes": ["Our DFT code projects the states on free atoms' orbitals, made orthogonal by Löwdin's method, and our own script averages over energy, so counts and shares are approximate.", "A shell's centre is the mean energy of the middle 80% of its filled states, over all its element's atoms, and its marks are the means around their 10% and 90% points. Its count includes its share of the bonds, so a formally empty shell has one too.", "What a shell has below the lowest energy that is counted, as in the 2s bands of N, O and F, is left out, so its count can be short.", "Energies are from the Fermi level, and states are counted down to −12 eV, or −17 for Rb 4p and Hg 5d. A shell may have gaps between its marks, so its centre is a mean and needn't be a level. Weight in a distant band can pull a mark far out, and the centre too.", "Densities of states are of both spins, and are converged to about 5%, except beside narrow peaks and in dips. Those at the Fermi level are averaged over about 0.1 eV, so beside a steep edge they take in its tail.", "The empty d shell of Rb isn't projected on, though those of Ca, Sr and Ba are. So the other atoms' figures take in part of that weight, and can read up to about a fifth higher than they would beside one of those three.", "The rest of the states lies in shells that aren't named, such as most elements' outer s, or in no orbital, as between the atoms. Most metals' empty p shells aren't projected on, so their neighbours' counts and shares take in part of that weight.", "These states are calculated without spin–orbit coupling, which would split Hg 5d and Rb 4p.", "The remaining notes are on the crystal's structure and ground state.", "Without a U, r²SCAN can turn an insulating oxide or halide with moments into a metal.", "r²SCAN can give a metal moments that are too large, or that the real one lacks, and can choose the wrong order."], "caution": "The crystal's structure or ground state is in some doubt; see the notes after the results.", "structure": {"cell": {"a": 8.949}, "sites": [["Rb", "8c", 0.25, 0.25, 0.25], ["Na", "2a", 0, 0, 0], ["Hg", "6b", 0, 0.5, 0.5], ["F", "12d", 0.25, 0, 0.5], ["F", "12e", 0.2561, 0, 0]], "relaxed_in": "r²SCAN", "starting_structure": "a calculated one from the Alexandria database"}, "values": {"filled_shells": {"Rb 4p": {"electrons_per_atom": 6.0, "centre_eV": -8.76, "lower_mark_eV": -8.9, "upper_mark_eV": -8.7}, "Hg 5d": {"electrons_per_atom": 9.8, "centre_eV": -4.64, "lower_mark_eV": -6.1, "upper_mark_eV": -1.5}, "F 2p": {"electrons_per_atom": 5.7, "centre_eV": -2.67, "lower_mark_eV": -5.2, "upper_mark_eV": -1.5}}, "states_at_the_fermi_level_per_eV_per_atom": 0.26, "mean_states_per_eV_per_atom_in_ranges_from_the_fermi_level": {"−1.5 to 0 eV": 0.23, "−0.3 to 0 eV": 0.35, "0 to 0.3 eV": 0.17, "0 to 1.5 eV": 0.033}, "shares_at_the_fermi_level_percent": {"F 2p": 64, "Hg 5d": 35, "the rest": 1}, "states_at_the_fermi_level_per_eV_per_atom_of_its_element": {"Hg 5d": 0.61, "F 2p": 0.28}}, "ground_state": {"method": "r²SCAN", "program": "our DFT code", "energy_above_hull_meV_per_atom": 1, "magnetic_order": "ferromagnetic"}, "notes_on_the_results": {"notes": ["Within 1.5 eV of the Fermi level the density of states, per eV and atom and averaged over about 0.1 eV, is highest (0.42) at −0.25 eV. It stays above half of that from −0.68 to +0.13 eV. Within 1.5 eV of the Fermi level it is lowest (0.000) at +1.45 eV.", "The remaining notes are on the crystal's structure and ground state.", "The ground state's Fermi level lies about 0.3 eV below a gap of about 2.3 eV, with 1 hole between them for every 20 atoms. A functional without exact exchange, or a high symmetry, can spread out a carrier that the real crystal traps."]}, "run_times": {"this_property": ["Our DFT code, r²SCAN single point with density of states (20 atoms, 6×6×6 k-mesh, 11×11×11 k-mesh for the density of states, spin-polarised): 84 s on 16 vCPUs (Intel Xeon)."]}}